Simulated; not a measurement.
{"formula": "AgScP2S6", "space_group": "P-31c", "property": "orbital make-up of the electronic states", "method": {"name": "r²SCAN+rVV10, with Löwdin's projections of the states", "program": "our DFT code", "known_error": "In our tests on 61 crystals, our DFT code and VASP agreed within 0.05 eV on a centre and 1 point on a share nine times in ten, but another choice of orbitals often changes a share by 10 to 60% of itself, and typically moves a centre by 0.1 eV, or by 0.3 for an early metal's d and 0.7 for a metal's p."}, "notes": ["Our DFT code projects the states on free atoms' orbitals, made orthogonal by Löwdin's method, and our own script averages over energy, so counts and shares are approximate.", "A shell's centre is the mean energy of the middle 80% of its filled states, over all its element's atoms, and its marks are the means around their 10% and 90% points. Its count includes its share of the bonds, so a formally empty shell has one too.", "Energies are from the valence-band top, and states are counted down to −12 eV, or −17 for Sc 3d, P 3p and S 3p. A shell may have gaps between its marks, so its centre is a mean and needn't be a level. Weight in a distant band can pull a mark far out, and the centre too.", "The shares of the highest filled and the lowest empty state are means over any states that are degenerate with them. Those within 0.3 eV can differ, since a flatter band nearby can outweigh that state.", "The rest of the states lies in shells that aren't named, such as most elements' outer s, or in no orbital, as between the atoms. Most metals' empty p shells aren't projected on, so their neighbours' counts and shares take in part of that weight.", "The d shell of Sc is wide enough to take in part of the neighbours' states, so its weight in the filled states can be too high.", "The remaining notes are on the crystal's structure and ground state.", "r²SCAN+rVV10 puts Cu's and Ag's filled d levels too high, so such a compound's gap is typically 0.6 to 1.1 eV too narrow, and can close."], "structure": {"cell": {"a": 6.163, "c": 12.914}, "sites": [["Ag", "2c", "1/3", "2/3", 0.25], ["Sc", "2a", 0, 0, 0.25], ["P", "4f", "1/3", "2/3", 0.6644], ["S", "12i", 0.0303, 0.3383, 0.621]], "relaxed_in": "r²SCAN+rVV10", "starting_structure": "a measured one from the Crystallography Open Database"}, "values": {"filled_shells": {"Ag 4d": {"electrons_per_atom": 9.9, "centre_eV": -2.77, "lower_mark_eV": -3.6, "upper_mark_eV": -0.9}, "Sc 3d": {"electrons_per_atom": 1.6, "centre_eV": null, "lower_mark_eV": null, "upper_mark_eV": -0.9}, "P 3p": {"electrons_per_atom": 2.9, "centre_eV": null, "lower_mark_eV": null, "upper_mark_eV": -2.9}, "S 3p": {"electrons_per_atom": 4.6, "centre_eV": -2.79, "lower_mark_eV": -6.1, "upper_mark_eV": -0.7}}, "shares_within_0.3_eV_of_the_valence_band_top_percent": {"S 3p": 68, "Ag 4d": 24, "Sc 3d": 2, "P 3p": 2, "the rest": 4}, "shares_within_0.3_eV_of_the_conduction_band_bottom_percent": {"Sc 3d": 64, "S 3p": 16, "P 3p": 8, "Ag 4d": 1, "the rest": 11}, "shares_of_the_highest_filled_state_percent": {"S 3p": 71, "Ag 4d": 22, "Sc 3d": 2, "P 3p": 1, "the rest": 4}, "shares_of_the_lowest_empty_state_percent": {"Sc 3d": 58, "S 3p": 16, "P 3p": 10, "Ag 4d": 2, "the rest": 12}}, "ground_state": {"method": "r²SCAN+rVV10", "program": "our DFT code", "energy_above_hull_meV_per_atom": 0, "magnetic_order": "none"}, "notes_on_the_results": {"notes": ["Part of Sc 3d lies far down, among the s bands, which pull its lower mark down to −9.3 eV, and can pull its centre too, which comes out at −2.91 eV, so neither is given as a value.", "Part of P 3p lies far down, among the s bands, which pull its lower mark down to −13.3 eV, and can pull its centre too, which comes out at −7.48 eV, so neither is given as a value."]}, "run_times": {"this_property": ["Our DFT code, r²SCAN+rVV10 single point with density of states (20 atoms, 75 k-points, 605-point k-mesh for the density of states): 42 s on 16 vCPUs (Intel Xeon)."]}}